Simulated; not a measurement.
{"series": "The resistance that guests add to the Σ3 (111)[1-10] symmetric tilt boundary of Rh (fcc)", "what_changes": "the guest", "about": "These values are gathered from the members' own records, and the series may have further members that aren't given here. A pair of members is compared in the methods that have both. The methods disagree on it if two put it in opposite orders, each by more than any stated margin, and it's otherwise too close to tell if one is within that margin. Signs are counted likewise. A percentage is null where the mean size is within the margin. Agreement between methods doesn't show that they're right.", "quantities": [{"quantity": "the added specific resistance at 1.33 guests per nm², in fΩ m²", "methods_and_checks": [{"for": ["Ag", "Al", "B", "C", "Cl", "Cu", "F", "H", "Mg", "Mo", "N", "O", "P", "Ru", "S", "Si", "Sn", "Ta", "Ti", "W", "Zn"], "about": "Landauer transmission from plane-wave DFT, in r²SCAN, PBEsol and LAK (the meta-GGA of Lebeda, Aschebrock and Kümmel), across one flat, ordered boundary that r²SCAN relaxed from potentials' proposals. The resistance leaves out the perfect crystals' ballistic one. We found no usable measurement of what a known amount of an impurity adds to a boundary's resistance. On elemental metals' clean boundaries this method missed its lab check, as in earlier studies, since real polycrystals resisted up to several times as much. The guests are an ordered array, relaxed from the lowest site that a dilute search found."}, {"for": ["Co", "Mn", "Ni"], "about": "The resistance leaves out the perfect crystals' ballistic one. We found no usable measurement of what a known amount of an impurity adds to a boundary's resistance. On elemental metals' clean boundaries this method missed its lab check, as in earlier studies, since real polycrystals resisted up to several times as much. The guests are an ordered array, relaxed from the lowest site that a dilute search found."}], "members": [{"member": "Ag", "note": "The clean boundary has 0.0737 fΩ m² in r²SCAN. In r²SCAN and PBEsol and LAK this cell or the clean one lacks the second, refined self-consistent run, so their difference is less sure.", "r²SCAN": 0.0568, "PBEsol": 0.0539, "LAK": 0.0592}, {"member": "Al", "note": "The clean boundary has 0.0737 fΩ m² in r²SCAN. In r²SCAN and PBEsol and LAK this cell or the clean one lacks the second, refined self-consistent run, so their difference is less sure.", "r²SCAN": 0.0815, "PBEsol": 0.081, "LAK": 0.0819}, {"member": "B", "note": "The clean boundary has 0.0737 fΩ m² in r²SCAN. In r²SCAN the guest hardly binds to this boundary, if at all, so it wouldn't gather there. Its site lies 3.3 Å from the plane, inside a grain. In r²SCAN and PBEsol and LAK this cell or the clean one lacks the second, refined self-consistent run, so their difference is less sure.", "r²SCAN": 0.0257, "PBEsol": 0.0254, "LAK": 0.0264}, {"member": "C", "note": "The clean boundary has 0.0737 fΩ m² in r²SCAN. In r²SCAN the guest hardly binds to this boundary, if at all, so it wouldn't gather there. Its site lies 3.3 Å from the plane, inside a grain. In r²SCAN and PBEsol and LAK this cell or the clean one lacks the second, refined self-consistent run, so their difference is less sure.", "r²SCAN": 0.031, "PBEsol": 0.0307, "LAK": 0.032}, {"member": "Cl", "note": "The clean boundary has 0.0737 fΩ m² in r²SCAN. In r²SCAN and PBEsol and LAK this cell or the clean one lacks the second, refined self-consistent run, so their difference is less sure.", "r²SCAN": 0.0818, "PBEsol": 0.0801, "LAK": 0.0844}, {"member": "Co", "r²SCAN": 0.0534, "PBEsol": 0.0334, "LDA": 0.0284}, {"member": "Cu", "note": "The clean boundary has 0.0737 fΩ m² in r²SCAN. In r²SCAN and PBEsol and LAK this cell or the clean one lacks the second, refined self-consistent run, so their difference is less sure.", "r²SCAN": 0.0603, "PBEsol": 0.0596, "LAK": 0.0598}, {"member": "F", "note": "The clean boundary has 0.0737 fΩ m² in r²SCAN. In r²SCAN and PBEsol and LAK this cell or the clean one lacks the second, refined self-consistent run, so their difference is less sure.", "r²SCAN": 0.0985, "PBEsol": 0.0985, "LAK": 0.0983}, {"member": "H", "note": "The clean boundary has 0.0736 fΩ m² in r²SCAN. In r²SCAN the guest hardly binds to this boundary, if at all, so it wouldn't gather there. Its site lies 1.1 Å from the plane. In r²SCAN and PBEsol and LAK this cell or the clean one lacks the second, refined self-consistent run, so their difference is less sure.", "r²SCAN": 0.0041, "PBEsol": 0.0027, "LAK": 0.0045}, {"member": "Mg", "note": "The clean boundary has 0.0737 fΩ m² in r²SCAN. In r²SCAN and PBEsol and LAK this cell or the clean one lacks the second, refined self-consistent run, so their difference is less sure.", "r²SCAN": 0.0788, "PBEsol": 0.0784, "LAK": 0.0787}, {"member": "Mn", "r²SCAN": 0.0607, "PBEsol": 0.0413, "LDA": 0.037}, {"member": "Mo", "note": "The clean boundary has 0.0737 fΩ m² in r²SCAN. In r²SCAN and PBEsol and LAK this cell or the clean one lacks the second, refined self-consistent run, so their difference is less sure.", "r²SCAN": 0.0568, "PBEsol": 0.0544, "LAK": 0.0581}, {"member": "N", "note": "The clean boundary has 0.0736 fΩ m² in r²SCAN. In r²SCAN the guest hardly binds to this boundary, if at all, so it wouldn't gather there. Its site lies 3.3 Å from the plane, inside a grain. In r²SCAN and PBEsol and LAK this cell or the clean one lacks the second, refined self-consistent run, so their difference is less sure.", "r²SCAN": 0.0431, "PBEsol": 0.0427, "LAK": 0.0446}, {"member": "Ni", "r²SCAN": 0.0385, "PBEsol": 0.0307, "LDA": 0.031}, {"member": "O", "note": "The clean boundary has 0.0736 fΩ m² in r²SCAN. In r²SCAN the guest hardly binds to this boundary, if at all, so it wouldn't gather there. Its site lies 1.6 Å from the plane. In r²SCAN and PBEsol and LAK this cell or the clean one lacks the second, refined self-consistent run, so their difference is less sure.", "r²SCAN": 0.0795, "PBEsol": 0.0769, "LAK": 0.0816}, {"member": "P", "note": "The clean boundary has 0.0737 fΩ m² in r²SCAN. In r²SCAN and PBEsol and LAK this cell or the clean one lacks the second, refined self-consistent run, so their difference is less sure.", "r²SCAN": 0.0823, "PBEsol": 0.0825, "LAK": 0.0831}, {"member": "Ru", "note": "The clean boundary has 0.0737 fΩ m² in r²SCAN. In r²SCAN the guest hardly binds to this boundary, if at all, so it wouldn't gather there. Its site lies 0.0 Å from the plane. In r²SCAN and PBEsol and LAK this cell or the clean one lacks the second, refined self-consistent run, so their difference is less sure.", "r²SCAN": 0.0127, "PBEsol": 0.0114, "LAK": 0.0129}, {"member": "S", "note": "The clean boundary has 0.0737 fΩ m² in r²SCAN. In r²SCAN and PBEsol and LAK this cell or the clean one lacks the second, refined self-consistent run, so their difference is less sure.", "r²SCAN": 0.0969, "PBEsol": 0.0953, "LAK": 0.0991}, {"member": "Si", "note": "The clean boundary has 0.0737 fΩ m² in r²SCAN. In r²SCAN and PBEsol and LAK this cell or the clean one lacks the second, refined self-consistent run, so their difference is less sure.", "r²SCAN": 0.0872, "PBEsol": 0.0862, "LAK": 0.0886}, {"member": "Sn", "note": "The clean boundary has 0.0737 fΩ m² in r²SCAN. In r²SCAN the guest hardly binds to this boundary, if at all, so it wouldn't gather there. Its site lies 2.2 Å from the plane. In r²SCAN and PBEsol and LAK this cell or the clean one lacks the second, refined self-consistent run, so their difference is less sure.", "r²SCAN": 0.0819, "PBEsol": 0.0806, "LAK": 0.0828}, {"member": "Ta", "note": "The clean boundary has 0.0737 fΩ m² in r²SCAN. In r²SCAN and PBEsol and LAK this cell or the clean one lacks the second, refined self-consistent run, so their difference is less sure.", "r²SCAN": 0.0682, "PBEsol": 0.0662, "LAK": 0.0694}, {"member": "Ti", "note": "The clean boundary has 0.0737 fΩ m² in r²SCAN. In r²SCAN and PBEsol and LAK this cell or the clean one lacks the second, refined self-consistent run, so their difference is less sure.", "r²SCAN": 0.0716, "PBEsol": 0.0703, "LAK": 0.0719}, {"member": "W", "note": "The clean boundary has 0.0737 fΩ m² in r²SCAN. In r²SCAN and PBEsol and LAK this cell or the clean one lacks the second, refined self-consistent run, so their difference is less sure.", "r²SCAN": 0.0625, "PBEsol": 0.06, "LAK": 0.0645}, {"member": "Zn", "note": "The clean boundary has 0.0737 fΩ m² in r²SCAN. In r²SCAN and PBEsol and LAK this cell or the clean one lacks the second, refined self-consistent run, so their difference is less sure.", "r²SCAN": 0.0751, "PBEsol": 0.0751, "LAK": 0.0744}], "agreement": {"margin": 0.0022, "PBEsol against r²SCAN": {"on_each_member's_sign": {"agree": 24, "disagree": 0}, "on_each_pair's_order": {"agree": 255, "disagree": 3, "too_close_to_tell": 18}, "mean_difference": -0.00298, "mean_absolute_difference_as_percent_of_the_mean_size": 4.8, "mean_absolute_difference_in_changes_between_members_as_percent_of_their_mean_size": 14.8}, "LAK against r²SCAN": {"on_each_member's_sign": {"agree": 21, "disagree": 0}, "on_each_pair's_order": {"agree": 195, "disagree": 0, "too_close_to_tell": 15}, "mean_difference": 0.000948, "mean_absolute_difference_as_percent_of_the_mean_size": 1.7, "mean_absolute_difference_in_changes_between_members_as_percent_of_their_mean_size": 3.8}, "LDA against r²SCAN": {"on_each_member's_sign": {"agree": 3, "disagree": 0}, "on_each_pair's_order": {"agree": 2, "disagree": 1}, "mean_difference": -0.0187, "mean_absolute_difference_as_percent_of_the_mean_size": 36.8, "mean_absolute_difference_in_changes_between_members_as_percent_of_their_mean_size": 78.8}}}, {"quantity": "the added specific resistance at 3.2 guests per nm², in fΩ m²", "methods_and_checks": [{"for": ["Ag", "Al", "B", "C", "Cl", "Cu", "F", "H", "Mg", "Mo", "N", "O", "P", "Ru", "S", "Si", "Sn", "Ta", "Ti", "W", "Zn"], "about": "Landauer transmission from plane-wave DFT, in r²SCAN, PBEsol and LAK (the meta-GGA of Lebeda, Aschebrock and Kümmel), across one flat, ordered boundary that r²SCAN relaxed from potentials' proposals. The resistance leaves out the perfect crystals' ballistic one. We found no usable measurement of what a known amount of an impurity adds to a boundary's resistance. On elemental metals' clean boundaries this method missed its lab check, as in earlier studies, since real polycrystals resisted up to several times as much. The guests are an ordered array, relaxed from the lowest site that a dilute search found."}, {"for": ["Co", "Mn", "Ni"], "about": "The resistance leaves out the perfect crystals' ballistic one. We found no usable measurement of what a known amount of an impurity adds to a boundary's resistance. On elemental metals' clean boundaries this method missed its lab check, as in earlier studies, since real polycrystals resisted up to several times as much. The guests are an ordered array, relaxed from the lowest site that a dilute search found."}], "members": [{"member": "Ag", "note": "The clean boundary has 0.0737 fΩ m² in r²SCAN. In r²SCAN and PBEsol and LAK this cell or the clean one lacks the second, refined self-consistent run, so their difference is less sure.", "r²SCAN": 0.123, "PBEsol": 0.12, "LAK": 0.129}, {"member": "Al", "note": "The clean boundary has 0.0737 fΩ m² in r²SCAN. In r²SCAN and PBEsol and LAK this cell or the clean one lacks the second, refined self-consistent run, so their difference is less sure.", "r²SCAN": 0.229, "PBEsol": 0.228, "LAK": 0.231}, {"member": "B", "note": "The clean boundary has 0.0737 fΩ m² in r²SCAN. In r²SCAN the guest hardly binds to this boundary, if at all, so it wouldn't gather there. Its site lies 3.3 Å from the plane, inside a grain. In r²SCAN and PBEsol and LAK this cell or the clean one lacks the second, refined self-consistent run, so their difference is less sure.", "r²SCAN": 0.0723, "PBEsol": 0.072, "LAK": 0.0751}, {"member": "C", "note": "The clean boundary has 0.0737 fΩ m² in r²SCAN. In r²SCAN the guest hardly binds to this boundary, if at all, so it wouldn't gather there. Its site lies 3.3 Å from the plane, inside a grain. In r²SCAN and PBEsol and LAK this cell or the clean one lacks the second, refined self-consistent run, so their difference is less sure.", "r²SCAN": 0.0853, "PBEsol": 0.0845, "LAK": 0.09}, {"member": "Cl", "note": "The clean boundary has 0.0737 fΩ m² in r²SCAN. In r²SCAN and PBEsol and LAK this cell or the clean one lacks the second, refined self-consistent run, so their difference is less sure.", "r²SCAN": 0.194, "PBEsol": 0.193, "LAK": 0.195}, {"member": "Co", "r²SCAN": 0.133, "PBEsol": 0.0861, "LDA": 0.0757}, {"member": "Cu", "note": "The clean boundary has 0.0737 fΩ m² in r²SCAN. In r²SCAN and PBEsol and LAK this cell or the clean one lacks the second, refined self-consistent run, so their difference is less sure.", "r²SCAN": 0.136, "PBEsol": 0.136, "LAK": 0.136}, {"member": "F", "note": "The clean boundary has 0.0737 fΩ m² in r²SCAN. In r²SCAN and PBEsol and LAK this cell or the clean one lacks the second, refined self-consistent run, so their difference is less sure.", "r²SCAN": 0.228, "PBEsol": 0.231, "LAK": 0.225}, {"member": "H", "note": "The clean boundary has 0.0736 fΩ m² in r²SCAN. In r²SCAN the guest hardly binds to this boundary, if at all, so it wouldn't gather there. Its site lies 1.1 Å from the plane. In r²SCAN and PBEsol and LAK this cell or the clean one lacks the second, refined self-consistent run, so their difference is less sure.", "r²SCAN": 0.0113, "PBEsol": 0.0091, "LAK": 0.0129}, {"member": "Mg", "note": "The clean boundary has 0.0737 fΩ m² in r²SCAN. In r²SCAN and PBEsol and LAK this cell or the clean one lacks the second, refined self-consistent run, so their difference is less sure.", "r²SCAN": 0.221, "PBEsol": 0.221, "LAK": 0.223}, {"member": "Mn", "r²SCAN": 0.156, "PBEsol": 0.104, "LDA": 0.0913}, {"member": "Mo", "note": "The clean boundary has 0.0737 fΩ m² in r²SCAN. In r²SCAN and PBEsol and LAK this cell or the clean one lacks the second, refined self-consistent run, so their difference is less sure.", "r²SCAN": 0.135, "PBEsol": 0.132, "LAK": 0.14}, {"member": "N", "note": "The clean boundary has 0.0736 fΩ m² in r²SCAN. In r²SCAN the guest hardly binds to this boundary, if at all, so it wouldn't gather there. Its site lies 3.3 Å from the plane, inside a grain. In r²SCAN and PBEsol and LAK this cell or the clean one lacks the second, refined self-consistent run, so their difference is less sure.", "r²SCAN": 0.119, "PBEsol": 0.118, "LAK": 0.124}, {"member": "Ni", "r²SCAN": 0.0909, "PBEsol": 0.0689, "LDA": 0.0695}, {"member": "O", "note": "The clean boundary has 0.0736 fΩ m² in r²SCAN. In r²SCAN the guest hardly binds to this boundary, if at all, so it wouldn't gather there. Its site lies 1.6 Å from the plane. In r²SCAN and PBEsol and LAK this cell or the clean one lacks the second, refined self-consistent run, so their difference is less sure.", "r²SCAN": 0.213, "PBEsol": 0.203, "LAK": 0.226}, {"member": "P", "note": "The clean boundary has 0.0737 fΩ m² in r²SCAN. In r²SCAN and PBEsol and LAK this cell or the clean one lacks the second, refined self-consistent run, so their difference is less sure.", "r²SCAN": 0.22, "PBEsol": 0.22, "LAK": 0.222}, {"member": "Ru", "note": "The clean boundary has 0.0737 fΩ m² in r²SCAN. In r²SCAN the guest hardly binds to this boundary, if at all, so it wouldn't gather there. Its site lies 0.0 Å from the plane. In r²SCAN and PBEsol and LAK this cell or the clean one lacks the second, refined self-consistent run, so their difference is less sure.", "r²SCAN": 0.0301, "PBEsol": 0.0296, "LAK": 0.0306}, {"member": "S", "note": "The clean boundary has 0.0737 fΩ m² in r²SCAN. In r²SCAN and PBEsol and LAK this cell or the clean one lacks the second, refined self-consistent run, so their difference is less sure.", "r²SCAN": 0.253, "PBEsol": 0.249, "LAK": 0.258}, {"member": "Si", "note": "The clean boundary has 0.0737 fΩ m² in r²SCAN. In r²SCAN and PBEsol and LAK this cell or the clean one lacks the second, refined self-consistent run, so their difference is less sure.", "r²SCAN": 0.233, "PBEsol": 0.232, "LAK": 0.237}, {"member": "Sn", "note": "The clean boundary has 0.0737 fΩ m² in r²SCAN. In r²SCAN the guest hardly binds to this boundary, if at all, so it wouldn't gather there. Its site lies 2.2 Å from the plane. In r²SCAN and PBEsol and LAK this cell or the clean one lacks the second, refined self-consistent run, so their difference is less sure.", "r²SCAN": 0.227, "PBEsol": 0.224, "LAK": 0.231}, {"member": "Ta", "note": "The clean boundary has 0.0737 fΩ m² in r²SCAN. In r²SCAN and PBEsol and LAK this cell or the clean one lacks the second, refined self-consistent run, so their difference is less sure.", "r²SCAN": 0.159, "PBEsol": 0.157, "LAK": 0.166}, {"member": "Ti", "note": "The clean boundary has 0.0737 fΩ m² in r²SCAN. In r²SCAN and PBEsol and LAK this cell or the clean one lacks the second, refined self-consistent run, so their difference is less sure.", "r²SCAN": 0.179, "PBEsol": 0.177, "LAK": 0.183}, {"member": "W", "note": "The clean boundary has 0.0737 fΩ m² in r²SCAN. In r²SCAN and PBEsol and LAK this cell or the clean one lacks the second, refined self-consistent run, so their difference is less sure.", "r²SCAN": 0.146, "PBEsol": 0.143, "LAK": 0.152}, {"member": "Zn", "note": "The clean boundary has 0.0737 fΩ m² in r²SCAN. In r²SCAN and PBEsol and LAK this cell or the clean one lacks the second, refined self-consistent run, so their difference is less sure.", "r²SCAN": 0.183, "PBEsol": 0.184, "LAK": 0.185}], "agreement": {"margin": 0.0022, "PBEsol against r²SCAN": {"on_each_member's_sign": {"agree": 24, "disagree": 0}, "on_each_pair's_order": {"agree": 258, "disagree": 9, "too_close_to_tell": 9}, "mean_difference": -0.00645, "mean_absolute_difference_as_percent_of_the_mean_size": 4.3, "mean_absolute_difference_in_changes_between_members_as_percent_of_their_mean_size": 14.3}, "LAK against r²SCAN": {"on_each_member's_sign": {"agree": 21, "disagree": 0}, "on_each_pair's_order": {"agree": 200, "disagree": 2, "too_close_to_tell": 8}, "mean_difference": 0.00355, "mean_absolute_difference_as_percent_of_the_mean_size": 2.4, "mean_absolute_difference_in_changes_between_members_as_percent_of_their_mean_size": 4.4}, "LDA against r²SCAN": {"on_each_member's_sign": {"agree": 3, "disagree": 0}, "on_each_pair's_order": {"agree": 3, "disagree": 0}, "mean_difference": -0.0478, "mean_absolute_difference_as_percent_of_the_mean_size": 37.7, "mean_absolute_difference_in_changes_between_members_as_percent_of_their_mean_size": 66.5}}}, {"quantity": "the added specific resistance at 5.33 guests per nm², in fΩ m²", "methods_and_checks": [{"for": ["Ag", "Al", "B", "C", "Cl", "Cu", "F", "H", "Mg", "Mo", "N", "O", "P", "Ru", "S", "Si", "Sn", "Ta", "Ti", "W", "Zn"], "about": "Landauer transmission from plane-wave DFT, in r²SCAN, PBEsol and LAK (the meta-GGA of Lebeda, Aschebrock and Kümmel), across one flat, ordered boundary that r²SCAN relaxed from potentials' proposals. The resistance leaves out the perfect crystals' ballistic one. We found no usable measurement of what a known amount of an impurity adds to a boundary's resistance. On elemental metals' clean boundaries this method missed its lab check, as in earlier studies, since real polycrystals resisted up to several times as much. The guests are an ordered array, relaxed from the lowest site that a dilute search found."}, {"for": ["Co", "Mn", "Ni"], "about": "The resistance leaves out the perfect crystals' ballistic one. We found no usable measurement of what a known amount of an impurity adds to a boundary's resistance. On elemental metals' clean boundaries this method missed its lab check, as in earlier studies, since real polycrystals resisted up to several times as much. The guests are an ordered array, relaxed from the lowest site that a dilute search found."}], "members": [{"member": "Ag", "note": "The clean boundary has 0.0737 fΩ m² in r²SCAN. In r²SCAN and PBEsol and LAK this cell or the clean one lacks the second, refined self-consistent run, so their difference is less sure.", "r²SCAN": 0.238, "PBEsol": 0.232, "LAK": 0.245}, {"member": "Al", "note": "The clean boundary has 0.0737 fΩ m² in r²SCAN. In r²SCAN and PBEsol and LAK this cell or the clean one lacks the second, refined self-consistent run, so their difference is less sure.", "r²SCAN": 0.328, "PBEsol": 0.33, "LAK": 0.333}, {"member": "B", "note": "The clean boundary has 0.0737 fΩ m² in r²SCAN. In r²SCAN the guest hardly binds to this boundary, if at all, so it wouldn't gather there. Its site lies 3.3 Å from the plane, inside a grain. In r²SCAN and PBEsol and LAK this cell or the clean one lacks the second, refined self-consistent run, so their difference is less sure.", "r²SCAN": 0.131, "PBEsol": 0.124, "LAK": 0.143}, {"member": "C", "note": "The clean boundary has 0.0737 fΩ m² in r²SCAN. In r²SCAN the guest hardly binds to this boundary, if at all, so it wouldn't gather there. Its site lies 3.3 Å from the plane, inside a grain. In r²SCAN and PBEsol and LAK this cell or the clean one lacks the second, refined self-consistent run, so their difference is less sure.", "r²SCAN": 0.16, "PBEsol": 0.154, "LAK": 0.172}, {"member": "Cl", "note": "The clean boundary has 0.0737 fΩ m² in r²SCAN. In r²SCAN and PBEsol and LAK this cell or the clean one lacks the second, refined self-consistent run, so their difference is less sure.", "r²SCAN": 0.292, "PBEsol": 0.29, "LAK": 0.3}, {"member": "Co", "r²SCAN": 0.238, "PBEsol": 0.15, "LDA": 0.131}, {"member": "Cu", "note": "The clean boundary has 0.0737 fΩ m² in r²SCAN. In r²SCAN and PBEsol and LAK this cell or the clean one lacks the second, refined self-consistent run, so their difference is less sure.", "r²SCAN": 0.253, "PBEsol": 0.259, "LAK": 0.247}, {"member": "F", "note": "The clean boundary has 0.0737 fΩ m² in r²SCAN. In r²SCAN and PBEsol and LAK this cell or the clean one lacks the second, refined self-consistent run, so their difference is less sure.", "r²SCAN": 0.413, "PBEsol": 0.419, "LAK": 0.407}, {"member": "H", "note": "The clean boundary has 0.0736 fΩ m² in r²SCAN. In r²SCAN the guest hardly binds to this boundary, if at all, so it wouldn't gather there. Its site lies 1.1 Å from the plane. In r²SCAN and PBEsol and LAK this cell or the clean one lacks the second, refined self-consistent run, so their difference is less sure.", "r²SCAN": 0.0241, "PBEsol": 0.0205, "LAK": 0.0286}, {"member": "Mg", "note": "The clean boundary has 0.0737 fΩ m² in r²SCAN. In r²SCAN and PBEsol and LAK this cell or the clean one lacks the second, refined self-consistent run, so their difference is less sure.", "r²SCAN": 0.362, "PBEsol": 0.371, "LAK": 0.359}, {"member": "Mn", "r²SCAN": 0.256, "PBEsol": 0.155, "LDA": 0.138}, {"member": "Mo", "note": "The clean boundary has 0.0737 fΩ m² in r²SCAN. In r²SCAN and PBEsol and LAK this cell or the clean one lacks the second, refined self-consistent run, so their difference is less sure.", "r²SCAN": 0.238, "PBEsol": 0.229, "LAK": 0.252}, {"member": "N", "note": "The clean boundary has 0.0736 fΩ m² in r²SCAN. In r²SCAN the guest hardly binds to this boundary, if at all, so it wouldn't gather there. Its site lies 3.3 Å from the plane, inside a grain. In r²SCAN and PBEsol and LAK this cell or the clean one lacks the second, refined self-consistent run, so their difference is less sure.", "r²SCAN": 0.233, "PBEsol": 0.225, "LAK": 0.246}, {"member": "Ni", "r²SCAN": 0.152, "PBEsol": 0.109, "LDA": 0.11}, {"member": "O", "note": "The clean boundary has 0.0736 fΩ m² in r²SCAN. In r²SCAN the guest hardly binds to this boundary, if at all, so it wouldn't gather there. Its site lies 1.6 Å from the plane. In r²SCAN and PBEsol and LAK this cell or the clean one lacks the second, refined self-consistent run, so their difference is less sure.", "r²SCAN": 0.412, "PBEsol": 0.39, "LAK": 0.439}, {"member": "P", "note": "The clean boundary has 0.0737 fΩ m² in r²SCAN. In r²SCAN and PBEsol and LAK this cell or the clean one lacks the second, refined self-consistent run, so their difference is less sure.", "r²SCAN": 0.256, "PBEsol": 0.255, "LAK": 0.257}, {"member": "Ru", "note": "The clean boundary has 0.0737 fΩ m² in r²SCAN. In r²SCAN the guest hardly binds to this boundary, if at all, so it wouldn't gather there. Its site lies 0.0 Å from the plane. In r²SCAN and PBEsol and LAK this cell or the clean one lacks the second, refined self-consistent run, so their difference is less sure.", "r²SCAN": 0.0541, "PBEsol": 0.0536, "LAK": 0.0561}, {"member": "S", "note": "The clean boundary has 0.0737 fΩ m² in r²SCAN. In r²SCAN and PBEsol and LAK this cell or the clean one lacks the second, refined self-consistent run, so their difference is less sure.", "r²SCAN": 0.39, "PBEsol": 0.384, "LAK": 0.395}, {"member": "Si", "note": "The clean boundary has 0.0737 fΩ m² in r²SCAN. In r²SCAN and PBEsol and LAK this cell or the clean one lacks the second, refined self-consistent run, so their difference is less sure.", "r²SCAN": 0.3, "PBEsol": 0.294, "LAK": 0.312}, {"member": "Sn", "note": "The clean boundary has 0.0737 fΩ m² in r²SCAN. In r²SCAN the guest hardly binds to this boundary, if at all, so it wouldn't gather there. Its site lies 2.2 Å from the plane. In r²SCAN and PBEsol and LAK this cell or the clean one lacks the second, refined self-consistent run, so their difference is less sure.", "r²SCAN": 0.309, "PBEsol": 0.306, "LAK": 0.322}, {"member": "Ta", "note": "The clean boundary has 0.0737 fΩ m² in r²SCAN. In r²SCAN and PBEsol and LAK this cell or the clean one lacks the second, refined self-consistent run, so their difference is less sure.", "r²SCAN": 0.263, "PBEsol": 0.252, "LAK": 0.286}, {"member": "Ti", "note": "The clean boundary has 0.0737 fΩ m² in r²SCAN. In r²SCAN and PBEsol and LAK this cell or the clean one lacks the second, refined self-consistent run, so their difference is less sure.", "r²SCAN": 0.239, "PBEsol": 0.23, "LAK": 0.26}, {"member": "W", "note": "The clean boundary has 0.0737 fΩ m² in r²SCAN. In r²SCAN and PBEsol and LAK this cell or the clean one lacks the second, refined self-consistent run, so their difference is less sure.", "r²SCAN": 0.258, "PBEsol": 0.248, "LAK": 0.278}, {"member": "Zn", "note": "The clean boundary has 0.0737 fΩ m² in r²SCAN. In r²SCAN and PBEsol and LAK this cell or the clean one lacks the second, refined self-consistent run, so their difference is less sure.", "r²SCAN": 0.321, "PBEsol": 0.329, "LAK": 0.314}], "agreement": {"margin": 0.0022, "PBEsol against r²SCAN": {"on_each_member's_sign": {"agree": 24, "disagree": 0}, "on_each_pair's_order": {"agree": 252, "disagree": 12, "too_close_to_tell": 12}, "mean_difference": -0.013, "mean_absolute_difference_as_percent_of_the_mean_size": 6.1, "mean_absolute_difference_in_changes_between_members_as_percent_of_their_mean_size": 21.3}, "LAK against r²SCAN": {"on_each_member's_sign": {"agree": 21, "disagree": 0}, "on_each_pair's_order": {"agree": 197, "disagree": 4, "too_close_to_tell": 9}, "mean_difference": 0.00845, "mean_absolute_difference_as_percent_of_the_mean_size": 4.0, "mean_absolute_difference_in_changes_between_members_as_percent_of_their_mean_size": 9.8}, "LDA against r²SCAN": {"on_each_member's_sign": {"agree": 3, "disagree": 0}, "on_each_pair's_order": {"agree": 3, "disagree": 0}, "mean_difference": -0.089, "mean_absolute_difference_as_percent_of_the_mean_size": 41.3, "mean_absolute_difference_in_changes_between_members_as_percent_of_their_mean_size": 73.1}}}]}